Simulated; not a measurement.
{"formula": "CaGa2S4", "space_group": "Fddd", "property": "point defect", "of": {"defect": "interstitial H"}, "method": {"name": "r²SCAN supercell at one k-point, searched from several starting structures in PBEsol, corrected for its size, and set against HSE06's band edges", "program": "VASP 6.6.1, with our DFT code for the band edges and the permittivity, and pydefect 0.10.1 for the correction", "known_error": "Hydrogen's levels were 0.07 eV from measured ones on average in eight semiconductors, though in wide gaps it came out deep where a shallow state is also seen; formation energies were 0.5 eV off for Schottky and Frenkel pairs, nearly all in halides, and a like calculation of neutral oxygen vacancies was 0.8 eV off."}, "notes": ["Charges from +1 to −1 were calculated, in a supercell of 56 atoms whose images lie 11.8 Å apart. There, at one mean-value k-point, away from Γ, VASP relaxed eleven defect structures with PBEsol, and then, with r²SCAN, the best at each charge that the defect held. A relaxation stops, often at its first step in the second functional, once it is predicted to gain under 4 meV more in the first or 8 meV in the second, and that gain is counted. One that runs out of steps may have up to 50 meV left. The size correction (after Kumagai and Oba) uses a static permittivity of 8.9 to 11.3 by axis.", "Only its likeliest places were calculated, so a lower one may have been missed. Only the nearest neighbours are listed, so longer bonds may be left out. HSE06 often makes so wide a gap too narrow, by a few tenths of an eV or, in the widest, by over 2 eV, so levels may lie further from one edge or both than is given, and one just inside the true gap may be missed. The edges' error also passes into the formation energies of charged states, and of those with a shallow or localised carrier.", "The remaining notes are on the crystal's structure and ground state.", "The gap in r²SCAN is typically 20 to 30% too narrow, by our tests."], "values": {"host_band_gap_eV": 3.95, "stable_charges": [1, -1], "transition_levels": [{"charges": "+1/-1", "above_valence_band_eV": 2.02, "below_conduction_band_eV": 1.94}], "formation_energy_with_fermi_level_at_valence_band_top_eV": {"+1": -0.16, "0": 2.73, "-1": 3.87}, "formation_energy_with_fermi_level_in_mid_gap_eV": 1.81, "growth_for_these_energies": {"favours_the_defect": "most", "chemical_potentials_from_elements_at_0_K_eV": {"H": -0.71}, "in_equilibrium_with": ["H₂ gas at 1000 K and 1 bar"]}}, "structure": {"origin_choice": 2, "cell": {"a": 12.15, "b": 20.129, "c": 20.23}, "sites": [["Ca", "8a", 0.125, 0.125, 0.125], ["Ca", "8b", 0.125, 0.125, 0.625], ["Ca", "16g", 0.125, 0.125, 0.3728], ["Ga", "32h", 0.0861, 0.3043, 0.2498], ["Ga", "32h", 0.1243, 0.2617, 0.7507], ["S", "32h", 0.0008, 0.3439, 0.4986], ["S", "32h", 0.0015, 0.2502, 0.6653], ["S", "32h", 0.0014, 0.0002, 0.9147], ["S", "32h", 0.0158, 0.0814, 0.7512]], "relaxed_in": "r²SCAN", "starting_structure": "a calculated one from the Materials Project"}, "ground_state": {"method": "r²SCAN", "program": "our DFT code", "energy_above_hull_meV_per_atom": 0, "magnetic_order": "none"}, "notes_on_the_results": {"notes": ["Aligned by the mean electrostatic potential, HSE06's valence-band top lies 0.39 eV below r²SCAN's, and its conduction-band bottom 0.34 eV above r²SCAN's, whose gap is 3.22 eV with the supercell's settings. Unless it is said below, a deep level stays put while those edges move, so its depth changes by that edge's shift.", "The level (+1/−1) takes more than one electron at once (negative U), and there the charge 0 lies 0.89 eV higher.", "At a charge of +1, it has 1 S at 1.36 Å. At a charge of −1, it has 1 Ga at 1.55 Å, and one Ga atom has moved 1.3 Å towards it.", "H₂ is taken as no richer than at 1000 K and 1 bar, and all else is at 0 K. Steam and hydrogen's other gaseous compounds are counted only as solids at 0 K, so in a crystal that hydrogen reduces easily the true formation energy is higher. With the Fermi level less than 0.16 eV above the valence-band top, or less than 0.08 eV below the conduction-band bottom, its energy is below zero, so it would form until it had pushed the Fermi level back."]}, "run_times": {"this_property": ["Our DFT code, r²SCAN single point (56 atoms, 2×2×2 k-mesh): 32 s on 4 vCPUs (AMD EPYC).", "Our DFT code, HSE06 single point with band energies (56 atoms, 4 k-points, bands at 4 k-points): 9.2 min on 32 vCPUs (AMD EPYC).", "Our DFT code, r²SCAN single point with band energies (56 atoms, 3×3×3 k-mesh, bands at 4 k-points): 23 s on 16 vCPUs (AMD EPYC).", "Our DFT code, r²SCAN DFPT Γ-point phonons, permittivity and Born charges with their ground state (56 atoms, 2×2×2 k-mesh, further k-points of its own for the field's response): 4.0 min on 16 vCPUs (AMD EPYC).", "pydefect, finite-size charge corrections, 11 runs: 2 to 3 s each on 4 vCPUs, summing to 24 s.", "Its runs, timed or not, include those on the perfect crystal, and any on an element, but not those behind its hull of competing phases."]}}